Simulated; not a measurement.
{"formula": "Ca2NiRhSi2", "space_group": "P-4m2", "property": "magnetic moments under pressure", "method": {"name": "r²SCAN, from cells of slightly less and more volume with the shape and atoms relaxed, at 0 K", "program": "dft", "known_error": "In our tests of r²SCAN on three strongly magnetic metals, the net moment's fall with pressure was within 12% of the measured one in two of them, but three times too small in YFe₂, and in 29 crystals whose d ln m/d ln V was 1 or more, another meta-GGA found no magnetic order in half, and typically differed by a factor of two in the rest."}, "caution": "Some of these results are doubtful; see the notes after them.", "values": {"log_moment_slope_with_log_volume": 0.94, "hydrostatic_bulk_modulus_GPa": 66.3}, "structure": {"cell": {"a": 4.08, "c": 6.843}, "sites": [["Ca", "2g", 0, 0.5, 0.3287], ["Ni", "1a", 0, 0, 0], ["Rh", "1b", 0.5, 0.5, 0], ["Si", "2g", 0, 0.5, 0.8186]], "relaxed_in": "r²SCAN", "starting_structure": "a calculated one from the Open Quantum Materials Database"}, "ground_state": {"method": "r²SCAN", "program": "dft", "energy_above_hull_meV_per_atom": 55, "magnetic_order": "ferromagnetic", "kind_of_order_is_decided_in_this_method": false}, "notes_on_the_results": {"notes": ["With 2% less and more volume (steps of 0.02 in ln V), and the shape and atoms relaxed, in the same magnetic order, the pressure changes by +1.44 and −1.21 GPa, which is a bulk modulus of 66.3 GPa. Each 1% of volume changes a by 0.20% and c by 0.59%.", "The integral of the spin density's size, which is 0.13 μB per atom, changes by −2.07% when squeezed and by +1.70% when stretched, so d ln m/d ln V is 0.94. The net moment changes by −0.016 and +0.014 μB per formula unit.", "Its elastic constants didn't settle whether the structure is mechanically stable, and these results are for it with its symmetry kept.", "The remaining notes are on the crystal's structure and ground state.", "The magnetic order is undecided, since the lowest states are too close to rank with confidence. DFT often gives a metal weak moments that the real one lacks, so this one's may not be real."]}, "run_times": {"this_property": ["r²SCAN relaxation in a fixed cell, 7 runs (6 atoms, 720 k-points, spin-polarised): from 13 s (2 steps) to 42 s (3 steps) on 16 vCPUs, summing to 2.9 min."]}}